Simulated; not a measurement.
{"material": "V(110) on YTaO₄(010) (M′-fergusonite structure)", "family": "metal films on oxides and halides", "design": {"metal": "V(110)", "substrate": "YTaO4(010)"}, "interface": "V(110) on YTaO₄(010) (M′-fergusonite structure)", "metal_structure": "bcc", "model": "A clean film on a clean face, at 0 K. It is strained to a common cell with at least six of its atoms to a layer, and never to a smaller one or a multiple of that, even where the two lattices match, so it usually meets the face at many different sites. The work of adhesion is the work to part them, or twice the metal's surface energy if that is less. The contact angle follows from it by the Young–Dupré equation.", "method": "r²SCAN+rVV10 with PAW at 450 eV, in the DFT code. The learned potential PET-MAD searched for the face's reconstruction and the film's placing, and DFT relaxed the lowest that it found, with the ceramic's lower half held and the film's outer layers rigid. There is no dipole correction. Each material's crystal and surface energy, and an insulator's band edges, were calculated once beforehand, and aren't among this design's timed runs.", "check_against_measurements": {"summary": "The work of adhesion was compared with published wetting, mostly read at second hand (Harding 1970, Ogino 1973, Li 1992, Gladkikh 2015, and others). Nearly all is of liquid drops, whose works were divided by 0.78, the median ratio of the liquids' measured tensions to the calculated surface energies. On 46 pairs, changes were 0.73 J/m² off, against 0.84 for predicting none, but changes of substrate alone were no better than predicting none, and Fe, Co and Ni on silica came out about 1 J/m² too low. So the least change is supported only for a change of metal. A single contact angle, fitted to all pairs, does better, at 0.60. Pairs that reacted in the laboratory were left out, though some are allowed here, such as Ti on MgO. The angle was not scored, and the height and the barrier are unchecked. Three pairs that were found later, on Y₂O₃ and BaTiO₃, were missed by 0.4 to 0.6 J/m², and leave those figures nearly as they are. Only 16 of the listed crystals were compared, so the rest are unchecked, as are films of Sb, Bi and compounds.", "properties": {"work of adhesion": {"bar": "missed, with an error in a change of 0.73 J/m² where at most 0.45 was allowed, and 73% of signs right where 80% were needed", "least_change_taken_as_resolved": "0.8 J/m²"}}, "failed": {"a work of adhesion's change between two substrates": "an error in a change of 0.68 J/m², against a bar of 0.45 and 0.60 for predicting no change"}}, "warnings": ["There is no Hubbard U, and no spin unless the metal is a magnet, so electrons that pass to the oxide's cations are poorly described."], "work_of_adhesion_J_per_m2": 2.06, "work_to_part_J_per_m2": 2.06, "work_to_part_before_sides_relax_J_per_m2": 3.97, "work_to_part_by_PET_MAD_J_per_m2": 1.79, "given_back_as_sides_relax_J_per_m2": {"film": 0.35, "ceramic": 1.56}, "contact_angle_degrees": 107, "metal_surface_energy_J_per_m2": 2.92, "ceramic_surface_energy_mean_of_both_faces_J_per_m2": 1.03, "first_layer_above_highest_ceramic_atom_angstrom": 1.45, "first_layer_to_nearest_ceramic_atom": {"V–O": {"least_angstrom": 1.96, "mean_angstrom": 2.26, "film_atoms": 9, "film_atoms_near_the_least": 7, "near_means_within_angstrom": 0.35}, "V–Y": {"least_angstrom": 2.96, "mean_angstrom": 3.35, "film_atoms": 9, "film_atoms_near_the_least": 5, "near_means_within_angstrom": 0.35}, "V–Ta": {"least_angstrom": 2.69, "mean_angstrom": 3.44, "film_atoms": 9, "film_atoms_near_the_least": 3, "near_means_within_angstrom": 0.35}}, "in_the_top_angstrom_of_a_cell_of_the_bare_face": "2 O and 1 Y", "area_angstrom2": 53.7, "film_principal_strains": [0.0079, -0.0553], "angle_as_laid_between_film_shortest_in_plane_bond_and_face_shortest_repeat_degrees": 28.7, "k_mesh": [4, 3, 1], "electron_barrier_with_HSE06_edges_eV": 1.33, "ceramic_HSE06_gap_on_its_mesh_eV": 5.75, "barrier_range_over_the_middle_atoms_eV": 0.26, "barrier_definition": "The bulk's HSE06 conduction edge, lined up on the electrostatic potential at the slab's middle atoms, less the slab's r²SCAN+rVV10 Fermi level. The range is the span of those atoms' line-ups. That span is between single sites of a thin, relaxed slab, and isn't the mean's error. In 173 test designs the innermost atoms alone moved the mean by at most about 0.25 eV.", "bulk_HSE06_and_r2SCAN_edges_seconds_on_16_CPUs": 59, "crystals": ["YTaO₄ is indexed in P2/c, with a = 5.103 Å, b = 5.430 Å, c = 5.291 Å, β = 96.4°, as DFT relaxed it. It started from the Crystallography Open Database's entry 1535553, which PET-MAD relaxed first."], "structure_relaxed_by_PET_MAD": {"cell_angstrom": [[-4.72, -5.071, 0.0], [5.863, -5.071, 0.0], [0.0, 0.0, 29.114]], "elements": ["O", "O", "O", "O", "Y", "Y", "Ta", "Ta", "O", "O", "O", "O", "O", "O", "O", "O", "Ta", "Ta", "Y", "Y", "O", "O", "O", "O", "O", "O", "O", "O", "Y", "Y", "Ta", "Ta", "O", "O", "O", "O", "O", "O", "O", "O", "Ta", "Ta", "Y", "Y", "O", "O", "O", "O", "V", "V", "V", "V", "V", "V", "V", "V", "V", "V", "V", "V", "V", "V", "V", "V", "V", "V", "V", "V", "V", "V", "V", "V", "V", "V", "V", "V", "V", "V", "V", "V", "V", "V", "V", "V"], "positions_angstrom": [[-2.006, -3.627, 5.5], [3.285, -3.627, 5.5], [-0.068, -1.444, 5.5], [0.503, -6.514, 5.5], [-3.397, -5.071, 6.436], [1.894, -5.071, 6.436], [-1.037, -2.536, 6.614], [-0.466, -7.606, 6.614], [0.355, -3.753, 7.355], [0.927, -8.824, 7.355], [3.434, -6.388, 7.354], [-1.858, -6.388, 7.354], [0.771, -6.439, 8.155], [0.199, -1.368, 8.155], [-2.273, -3.702, 8.156], [3.018, -3.702, 8.156], [2.18, -7.606, 8.85], [1.609, -2.535, 8.85], [-0.751, -5.071, 9.198], [4.54, -5.071, 9.198], [2.843, -6.348, 10.042], [-2.448, -6.348, 10.042], [1.518, -8.864, 10.042], [0.946, -3.794, 10.042], [-1.662, -3.836, 11.014], [3.639, -3.794, 10.954], [-0.431, -1.273, 10.991], [0.178, -6.32, 10.982], [-3.402, -5.079, 11.769], [1.899, -5.057, 11.731], [-1.029, -2.553, 12.194], [-0.453, -7.603, 12.144], [0.425, -3.696, 12.93], [0.986, -8.708, 12.947], [3.356, -6.469, 12.951], [-1.865, -6.457, 12.954], [0.802, -6.352, 13.6], [0.221, -1.325, 13.517], [-2.314, -3.751, 13.618], [2.995, -3.779, 13.474], [2.169, -7.543, 14.364], [1.672, -2.562, 14.316], [-0.787, -5.1, 14.565], [4.532, -5.096, 14.414], [3.697, -6.944, 15.674], [-2.758, -6.032, 15.506], [1.325, -8.904, 15.662], [0.299, -3.34, 15.497], [-3.255, -9.015, 17.007], [-2.11, -6.951, 17.093], [-6.11, -9.649, 17.556], [-1.352, -10.643, 17.17], [-0.179, -8.518, 17.028], [-4.1, -11.32, 17.376], [-5.319, -7.41, 16.975], [1.759, -10.363, 17.016], [-2.198, -12.99, 17.028], [-4.608, -9.325, 19.344], [-3.728, -7.113, 19.232], [-2.817, -4.882, 19.323], [-2.665, -11.044, 19.322], [-1.738, -8.799, 19.275], [-0.82, -6.574, 19.382], [-0.738, -12.693, 19.317], [0.22, -10.493, 19.23], [1.124, -8.266, 19.298], [-3.19, -9.077, 21.51], [-2.268, -6.823, 21.51], [-6.066, -9.64, 21.51], [-1.236, -10.767, 21.51], [-0.314, -8.513, 21.51], [-4.112, -11.33, 21.51], [-5.144, -7.387, 21.51], [1.64, -10.204, 21.51], [-2.157, -13.021, 21.51], [-4.628, -9.359, 23.614], [-3.706, -7.105, 23.614], [-2.784, -4.851, 23.614], [-2.674, -11.049, 23.614], [-1.752, -8.795, 23.614], [-0.83, -6.542, 23.614], [-0.719, -12.739, 23.614], [0.202, -10.485, 23.614], [1.124, -8.232, 23.614]]}, "structure_relaxed_by_DFT": {"cell_angstrom": [[-4.72, -5.071, 0.0], [5.863, -5.071, 0.0], [0.0, 0.0, 29.114]], "elements": ["O", "O", "O", "O", "Y", "Y", "Ta", "Ta", "O", "O", "O", "O", "O", "O", "O", "O", "Ta", "Ta", "Y", "Y", "O", "O", "O", "O", "O", "O", "O", "O", "Y", "Y", "Ta", "Ta", "O", "O", "O", "O", "O", "O", "O", "O", "Ta", "Ta", "Y", "Y", "O", "O", "O", "O", "V", "V", "V", "V", "V", "V", "V", "V", "V", "V", "V", "V", "V", "V", "V", "V", "V", "V", "V", "V", "V", "V", "V", "V", "V", "V", "V", "V", "V", "V", "V", "V", "V", "V", "V", "V"], "positions_angstrom": [[-2.006, -3.627, 5.5], [3.285, -3.627, 5.5], [-0.068, -1.444, 5.5], [0.503, -6.514, 5.5], [-3.397, -5.071, 6.436], [1.894, -5.071, 6.436], [-1.037, -2.536, 6.614], [-0.466, -7.606, 6.614], [0.355, -3.753, 7.355], [0.927, -8.824, 7.355], [3.434, -6.388, 7.354], [-1.858, -6.388, 7.354], [0.771, -6.439, 8.155], [0.199, -1.368, 8.155], [-2.273, -3.702, 8.156], [3.018, -3.702, 8.156], [2.18, -7.606, 8.85], [1.609, -2.535, 8.85], [-0.751, -5.071, 9.198], [4.54, -5.071, 9.198], [2.843, -6.348, 10.042], [-2.448, -6.348, 10.042], [1.518, -8.864, 10.042], [0.946, -3.794, 10.042], [-1.678, -3.826, 10.982], [3.631, -3.79, 10.933], [-0.433, -1.267, 10.96], [0.185, -6.325, 10.94], [-3.416, -5.063, 11.785], [1.886, -5.054, 11.746], [-1.055, -2.539, 12.187], [-0.461, -7.587, 12.135], [0.397, -3.697, 12.876], [0.969, -8.699, 12.922], [3.348, -6.43, 12.911], [-1.88, -6.435, 12.901], [0.767, -6.34, 13.561], [0.19, -1.324, 13.477], [-2.329, -3.709, 13.588], [2.986, -3.757, 13.445], [2.153, -7.502, 14.373], [1.645, -2.561, 14.271], [-0.83, -5.086, 14.552], [4.527, -5.069, 14.383], [3.754, -6.962, 15.615], [-2.799, -6.047, 15.403], [1.402, -8.948, 15.623], [0.274, -3.331, 15.414], [-3.239, -9.059, 16.932], [-2.048, -6.983, 16.983], [-6.024, -9.67, 17.588], [-1.328, -10.676, 17.068], [-0.124, -8.594, 17.0], [-4.077, -11.355, 17.192], [-5.284, -7.447, 16.912], [1.855, -10.396, 16.953], [-2.124, -13.029, 16.989], [-4.552, -9.367, 19.312], [-3.662, -7.162, 19.161], [-2.787, -4.943, 19.282], [-2.611, -11.066, 19.233], [-1.698, -8.849, 19.203], [-0.777, -6.673, 19.29], [-0.683, -12.708, 19.266], [0.261, -10.526, 19.17], [1.175, -8.307, 19.238], [-3.144, -9.124, 21.407], [-2.222, -6.871, 21.407], [-6.02, -9.688, 21.407], [-1.19, -10.815, 21.407], [-0.268, -8.561, 21.407], [-4.066, -11.378, 21.407], [-5.098, -7.434, 21.407], [1.686, -10.251, 21.407], [-2.112, -13.068, 21.407], [-4.582, -9.406, 23.512], [-3.66, -7.153, 23.512], [-2.738, -4.899, 23.512], [-2.628, -11.096, 23.512], [-1.706, -8.843, 23.512], [-0.784, -6.589, 23.512], [-0.674, -12.787, 23.512], [0.248, -10.533, 23.512], [1.17, -8.28, 23.512]]}, "run_times": ["search of a film's placings with PET-MAD (84 atoms): 91 s on 16 vCPUs (AMD EPYC).", "r²SCAN+rVV10 relaxation of a slab, 5 runs (36 to 84 atoms): 66 to 437 s each on 16 vCPUs (AMD EPYC, Intel Xeon).", "r²SCAN+rVV10 levels of a slab (84 atoms): 93 s on 16 vCPUs (Intel Xeon)."]}